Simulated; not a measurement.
{"formula": "Cu3SbSe3", "space_group": "Pnma", "property": "relaxed structure and ground state", "method": {"name": "r²SCANh", "program": "dft", "in_general": "The crystal is relaxed with density functional theory in a plane-wave PAW code, using r²SCANh, a hybrid of r²SCAN with a tenth of exact exchange, with spin. DFT starts from a learned potential's guess (PET-MAD or PET-OMat) where that lies near the starting structure, and from the starting structure too where the guess goes far. A few collinear magnetic orders are tried wherever a moment survives, and the relaxation keeps the starting symmetry unless such an order lowers it. All this is at 0 K, for perfectly ordered crystals, without zero-point energy, spin–orbit coupling, a Hubbard U or long-range dispersion forces. Here r²SCAN relaxes each crystal first and searches its magnetic orders. r²SCANh then relaxes it again on a coarser k-mesh, and its energy is corrected to the usual mesh by the change that r²SCAN shows between the two. That leaves an error of about 2 meV per atom in an insulator, and up to 20 in a metal. Where both functionals give a crystal no moments and a gap of over 0.15 eV, and r²SCAN shows that the coarser mesh displaces its structure, that is corrected in the same way."}, "values": {"volume_Å3_per_atom": 20.8, "density_g_per_cm3": 6.26, "formation_energy_eV_per_atom": -0.238, "band_gap_eV": 1.35, "least_direct_gap_eV": 1.56, "magnetic_order": "none"}, "structure": {"cell": {"a": 8.016, "b": 10.597, "c": 6.857}, "sites": [["Cu", "4c", 0.205, 0.25, 0.0623], ["Cu", "8d", 0.1007, 0.0474, 0.2354], ["Sb", "4c", 0.2451, 0.25, 0.6147], ["Se", "4c", 0.0089, 0.25, 0.3561], ["Se", "8d", 0.158, 0.0632, 0.8444]], "relaxed_in": "r²SCANh", "starting_structure": "a measured one from the Crystallography Open Database", "before_relaxation": {"space_group": "Pnma", "cell": {"a": 7.986, "b": 10.614, "c": 6.837}, "sites": [["Cu", "4c", 0.1912, 0.25, 0.0691], ["Cu", "8d", 0.0913, 0.0427, 0.2554], ["Sb", "4c", 0.2511, 0.25, 0.6115], ["Se", "4c", 0.006, 0.25, 0.3643], ["Se", "8d", 0.1611, 0.0658, 0.8447]]}}, "measured": ["Measured at an unlisted temperature: a = 7.986 Å, b = 10.614 Å and c = 6.837 Å (Pfitzner, Zeitschrift für anorganische und allgemeine Chemie 621, 685, 1995; COD 1536567). The relaxed volume is 0.5% larger. In the measured cell, the relaxed fractional coordinates put every atom within 0.17 Å of its measured place."], "notes_on_the_results": {"notes": ["Relaxed Cu₃SbSe₃: space group Pnma, 28 atoms in the primitive cell, 20.80 Å³ per atom, 6.26 g/cm³", "Neighbours: Cu1 has 4 Se (1 at 2.50, 2 at 2.51 and 1 at 2.56 Å), 2 Cu at 2.59 Å and 1 Sb at 3.09 Å [CuSe₄ tetrahedron, angles 104 to 115°]. Cu2 has 4 Se at 2.38 to 2.73 Å and 1 Cu at 2.59 Å [CuSe₄, with angles of 87 to 125°]. Sb has 3 Se (1 at 2.59 and 2 at 2.62 Å) and 1 Cu at 3.09 Å [SbSe₃, with angles of 98 and 102°]. Se1 has 4 Cu (2 at 2.42, 1 at 2.50 and 1 at 2.56 Å) and 1 Sb at 2.59 Å. Se2 has 4 Cu at 2.38 to 2.73 Å and 1 Sb at 2.62 Å.", "DFT ends in this structure both from the starting structure and from a learned potential's guess. Those two relaxations were in r²SCAN, from whose result r²SCANh went on.", "Formation energy: −0.238 eV per atom, from fcc Cu (space group Fm-3m), rhombohedral Sb (space group R-3m) and trigonal Se (space group P3_121).", "Magnetism: no moments. No lower state with moments came from a search in r²SCAN, or from a start with high spins in r²SCANh.", "r²SCAN had relaxed the crystal to 20.73 Å³ per atom.", "Band gap (r²SCANh): 1.35 eV, indirect, from Γ to the zone-boundary point k = (0, 0.5, 0.5). The least direct gap is 1.56 eV, at a point near k = (0.16, 0, 0). On this structure r²SCAN's gap is 0.79 eV, and its least direct gap is 0.99 eV. Here k is in the reciprocal axes of the conventional cell."]}, "run_times": {"this_calculation": ["The learned potential PET-MAD, first guess at the structure, which DFT may not use (28 atoms): 16 s on 4 vCPUs (AMD EPYC).", "r²SCAN single point, 6 runs (28 atoms): from 18 s (72 k-points) to 30 s (96 k-points) on 16 vCPUs (AMD EPYC), summing to 2.3 min.", "r²SCAN single point (28 atoms, 12 k-points): 13 s on 4 vCPUs (AMD EPYC).", "r²SCAN relaxation, 2 runs (28 atoms): 32 s (36 k-points, 7 steps) and 36 s (24 k-points, 9 steps) on 16 vCPUs (AMD EPYC).", "r²SCANh single point, 3 runs (28 atoms): from 57 s (12 k-points) to 88 s (12 k-points, spin-polarised) on 32 vCPUs, summing to 3.8 min.", "r²SCANh single point, 2 runs (28 atoms, 12 k-points): 95 s and 6.3 min (spin-polarised) on 32 vCPUs (AMD EPYC).", "PBEsol+U single point (28 atoms, 8 k-points, spin-polarised): 23 s on 4 vCPUs (AMD EPYC).", "r²SCANh relaxation (28 atoms, 12 k-points, 7 steps): 86 s on 32 vCPUs (AMD EPYC).", "r²SCAN single point with band energies, 5 runs (28 atoms, 54 k-points): from 11 s (bands at 7 k-points) to 35 s (bands at 43 k-points) on 16 vCPUs (AMD EPYC), summing to 2.0 min.", "r²SCANh single point with band energies (28 atoms, 36 k-points, bands at 5 k-points): 2.0 min on 32 vCPUs (Intel Xeon).", "Together these used 9.6 vCPU-hours."]}}